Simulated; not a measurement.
{"formula": "C18H10Cl2O2", "space_group": "P-1", "property": "spin–orbit splittings at the band edges", "method": {"name": "r²SCAN with spin–orbit coupling", "program": "dft", "known_error": "In our tests on 11 semiconductors with no atom heavier than tellurium, r²SCAN's split-off energies were typically 5% under the measured ones (in Carrier and Wei, arXiv:cond-mat/0403409), while its gaps are usually too narrow, and its spin splittings have had only one test against measurement (Sakano et al., arXiv:1205.3005)."}, "notes": ["The bands, and so the gap, were made self-consistent with spin–orbit coupling, with no atom moved.", "The crystal has an inversion, which with time reversal keeps every level twofold, so no band's spins are split.", "Coordinates of k are in the reciprocal axes of the conventional cell.", "The remaining notes are on the crystal's structure and ground state.", "In a crystal of molecules, the gap in r²SCAN+rVV10 was typically 35 to 45% narrower than by G₀W₀ in our tests."], "structure": {"cell": {"a": 6.848, "b": 8.07, "c": 13.775, "alpha": 78.2, "beta": 80.96, "gamma": 65.05}, "sites": [["C", "2i", 0.0587, 0.1891, 0.2732], ["C", "2i", 0.0357, 0.2096, 0.9876], ["C", "2i", 0.0917, 0.4671, 0.1509], ["C", "2i", 0.1227, 0.4443, 0.8752], ["C", "2i", 0.1758, 0.705, 0.0394], ["C", "2i", 0.1574, 0.2958, 0.2194], ["C", "2i", 0.1651, 0.2999, 0.6272], ["C", "2i", 0.1748, 0.1602, 0.58], ["C", "2i", 0.185, 0.2842, 0.9442], ["C", "2i", 0.2404, 0.5438, 0.108], ["C", "2i", 0.2294, 0.438, 0.5747], ["C", "2i", 0.2513, 0.0065, 0.4324], ["C", "2i", 0.2583, 0.0429, 0.3187], ["C", "2i", 0.2479, 0.1566, 0.4797], ["C", "2i", 0.3079, 0.4334, 0.476], ["C", "2i", 0.3195, 0.2925, 0.4281], ["C", "2i", 0.3735, 0.1749, 0.2625], ["C", "2i", 0.4262, 0.2817, 0.3269], ["H", "2i", 0.1063, 0.7993, 0.717], ["H", "2i", 0.1075, 0.3008, 0.705], ["H", "2i", 0.0841, 0.0861, 0.0431], ["H", "2i", 0.1226, 0.0539, 0.6196], ["H", "2i", 0.2923, 0.7624, 0.0057], ["H", "2i", 0.2381, 0.5033, 0.8415], ["H", "2i", 0.2233, 0.5471, 0.6113], ["H", "2i", 0.3501, 0.217, 0.9649], ["H", "2i", 0.4059, 0.4763, 0.128], ["H", "2i", 0.3612, 0.5385, 0.4349], ["O", "2i", 0.2374, 0.8678, 0.4808], ["O", "2i", 0.4581, 0.6367, 0.7075], ["Cl", "2i", 0.3411, 0.8293, 0.2723], ["Cl", "2i", 0.4021, 0.9232, 0.8228]], "relaxed_in": "r²SCAN+rVV10", "starting_structure": "a measured one from the Crystallography Open Database"}, "values": {"r²SCAN_gap_without_the_coupling_eV": 2.16, "r²SCAN_gap_with_the_coupling_eV": 2.16, "valence_top_at": "zone-boundary point k = (0.5, 0.5, 0.5)", "conduction_bottom_at": "zone-boundary point k = (0.5, 0.5, 0.5)", "valence_spin_splitting_meV": 0, "valence_spin_splitting_coefficient_α_eV_Å": 0, "conduction_spin_splitting_meV": 0, "conduction_spin_splitting_coefficient_α_eV_Å": 0}, "ground_state": {"method": "r²SCAN+rVV10", "program": "dft", "energy_above_hull_meV_per_atom": 294, "magnetic_order": "none"}, "notes_on_the_results": {"notes": ["Without the coupling, neither edge is a threefold level that lies clear of the other bands, so no split-off energy is given.", "The remaining notes are on the crystal's structure and ground state.", "Its volume ends 7% smaller than in the measured structure from which it began. The calculation leaves out thermal and zero-point expansion."]}, "run_times": {"this_property": ["r²SCAN single point, 2 runs (64 atoms): 22 s (18 k-points) and 52 s (72 k-points) on 16 vCPUs (Intel Xeon).", "r²SCAN single point with band energies, 3 runs (64 atoms, 18 k-points): from 12 s (bands at 30 k-points) to 37 s (bands at 96 k-points) on 16 vCPUs, summing to 77 s.", "r²SCAN+SOC single point with band energies (64 atoms, 18 k-points, with a search for the band edges over many further k-points): 26 s on 16 vCPUs (AMD EPYC).", "Together these used 47 vCPU-minutes."]}}